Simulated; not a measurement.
{"formula": "RhPSe", "space_group": "P2_13", "property": "shifts of the vibrations at Γ with pressure", "method": {"name": "harmonic modes at Γ, from force constants by perturbation theory in r²SCAN, in cells with 2% less and more volume, with the shape and atoms relaxed", "program": "The DFT code, with our own scripts for the modes and their slopes", "known_error": "In our tests on 14 insulators without moments, half of 62 measured slopes, all under 10 cm⁻¹ per GPa, were met within 0.4, and nine in ten within 1.1."}, "notes": ["A Grüneisen parameter is −d ln ν/d ln V, and a slope is that times the frequency over the bulk modulus, both at zero pressure and 0 K.", "In our tests, two codes' Grüneisen parameters differed by up to 0.15 for lines above 170 cm⁻¹, and mostly by up to 0.4 for those from 90 to 150, and none under 90 was compared. For a line near 90 cm⁻¹ that pressure softens fast, they were −5.9 and −4.4.", "Polar modes are taken at their transverse frequencies.", "The remaining notes are on the crystal's structure and ground state.", "A real form can lie above another if it is made at high pressure or temperature. DFT can also misrank two forms, as r²SCAN puts rutile above anatase, and hcp Co above bcc.", "The gap in r²SCAN is typically 20 to 30% too narrow, by our tests."], "structure": {"cell": {"a": 5.826}, "sites": [["Rh", "4a", 0.0138, 0.0138, 0.0138], ["P", "4a", 0.6135, 0.6135, 0.6135], ["Se", "4a", 0.3847, 0.3847, 0.3847]], "relaxed_in": "r²SCAN", "starting_structure": "a calculated one from the Materials Project"}, "values": {"highest_mode_slope_cm-1_per_GPa": 2.9, "highest_mode_gruneisen_parameter": 1.17, "least_gruneisen_parameter_of_modes_from_50_cm-1": 0.9, "modes": [{"frequency_cm-1": 146, "symmetry": "A", "allowed_in": "Raman", "gruneisen_parameter": 0.9, "slope_cm-1_per_GPa": 0.8, "kinetic_energy_and_motion": "Rh 48%, Se 42%"}, {"frequency_cm-1": 148, "symmetry": "T", "allowed_in": "Raman and infrared", "gruneisen_parameter": 0.9, "slope_cm-1_per_GPa": 0.8, "kinetic_energy_and_motion": "Rh 51%, Se 40%"}, {"frequency_cm-1": 159, "symmetry": "E", "allowed_in": "Raman", "gruneisen_parameter": 1.0, "slope_cm-1_per_GPa": 1.0, "kinetic_energy_and_motion": "Rh 51%, Se 45%"}, {"frequency_cm-1": 210, "symmetry": "T", "allowed_in": "Raman and infrared", "gruneisen_parameter": 2.12, "slope_cm-1_per_GPa": 2.8, "kinetic_energy_and_motion": "Rh 85%"}, {"frequency_cm-1": 216, "symmetry": "T", "allowed_in": "Raman and infrared", "gruneisen_parameter": 1.13, "slope_cm-1_per_GPa": 1.5, "kinetic_energy_and_motion": "Se 88%"}, {"frequency_cm-1": 225, "symmetry": "A", "allowed_in": "Raman", "gruneisen_parameter": 1.33, "slope_cm-1_per_GPa": 1.9, "kinetic_energy_and_motion": "Rh 50%, Se 48%"}, {"frequency_cm-1": 232, "symmetry": "E", "allowed_in": "Raman", "gruneisen_parameter": 1.83, "slope_cm-1_per_GPa": 2.7, "kinetic_energy_and_motion": "Se 55%, Rh 40%"}, {"frequency_cm-1": 243, "symmetry": "T", "allowed_in": "Raman and infrared", "gruneisen_parameter": 1.73, "slope_cm-1_per_GPa": 2.6, "kinetic_energy_and_motion": "Rh 49%, Se 49%"}, {"frequency_cm-1": 252, "symmetry": "T", "allowed_in": "Raman and infrared", "gruneisen_parameter": 1.73, "slope_cm-1_per_GPa": 2.7, "kinetic_energy_and_motion": "Se 60%, Rh 34%"}, {"frequency_cm-1": 343, "symmetry": "E", "allowed_in": "Raman", "gruneisen_parameter": 1.82, "slope_cm-1_per_GPa": 3.9, "kinetic_energy_and_motion": "P 90%; stretches Rh–P"}, {"frequency_cm-1": 357, "symmetry": "T", "allowed_in": "Raman and infrared", "gruneisen_parameter": 1.59, "slope_cm-1_per_GPa": 3.6, "kinetic_energy_and_motion": "P 91%; stretches Rh–P"}, {"frequency_cm-1": 367, "symmetry": "A", "allowed_in": "Raman", "gruneisen_parameter": 1.1, "slope_cm-1_per_GPa": 2.5, "kinetic_energy_and_motion": "P 88%; stretches P–Se"}, {"frequency_cm-1": 381, "symmetry": "T", "allowed_in": "Raman and infrared", "gruneisen_parameter": 1.5, "slope_cm-1_per_GPa": 3.6, "kinetic_energy_and_motion": "P 87%; stretches Rh–P"}, {"frequency_cm-1": 395, "symmetry": "T", "allowed_in": "Raman and infrared", "gruneisen_parameter": 1.17, "slope_cm-1_per_GPa": 2.9, "kinetic_energy_and_motion": "P 87%; stretches P–Se"}], "bulk_modulus_GPa": 159}, "ground_state": {"method": "r²SCAN", "program": "dft", "energy_above_hull_meV_per_atom": 20, "magnetic_order": "none"}, "notes_on_the_results": {"notes": ["A separate calculation of its harmonic spectrum, by frozen waves, found no imaginary mode at its own wavevectors.", "The remaining notes are on the crystal's structure and ground state.", "The crystal lies 20 meV per atom above another structure of this formula, one from Alexandria in space group Pca2_1."]}, "run_times": {"this_property": ["r²SCAN relaxation in a fixed cell, 3 runs (12 atoms, 250 k-points): from 12 s (3 steps) to 16 s (4 steps) on 16 vCPUs (AMD EPYC), summing to 44 s.", "r²SCAN DFPT Γ-point phonons with their ground state, 3 runs (12 atoms, 5×5×5 k-mesh): 38 to 52 s each on 16 vCPUs (Intel Xeon), summing to 2.3 min.", "Together these used 49 vCPU-minutes."]}}